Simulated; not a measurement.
{"formula": "Sc5Ge3", "space_group": "P6_3/mcm", "property": "relaxed structure and ground state", "method": {"name": "rev-vdW-DF2", "program": "VASP 6.6.1", "in_general": "The crystal is relaxed with density functional theory in VASP, a plane-wave PAW code, using rev-vdW-DF2, a nonlocal van der Waals functional, with spin. DFT starts from a learned potential's guess (PET-MAD or PET-OMat) where that lies near the starting structure, and from the starting structure too where the guess goes far. A few collinear magnetic orders are tried wherever a moment survives, and the relaxation keeps the starting symmetry unless such an order lowers it. All this is at 0 K, for perfectly ordered crystals, without zero-point energy, spin–orbit coupling or a Hubbard U. VASP gives the energies, forces and stresses, and our own optimiser moves the atoms and the cell, with the stress corrected for the finite cutoff."}, "structure": {"cell": {"a": 7.912, "c": 5.857}, "sites": [["Sc", "4d", "1/3", "2/3", 0], ["Sc", "6g", 0.2403, 0, 0.25], ["Ge", "6g", 0.6065, 0, 0.25]], "relaxed_in": "rev-vdW-DF2", "starting_structure": "a calculated one from the Materials Project", "before_relaxation": {"space_group": "P6_3/mcm", "cell": {"a": 7.943, "c": 5.912}, "sites": [["Sc", "4d", "1/3", "2/3", 0], ["Sc", "6g", 0.2408, 0, 0.25], ["Ge", "6g", 0.6067, 0, 0.25]]}}, "values": {"volume_Å3_per_atom": 19.85, "density_g_per_cm3": 4.63, "formation_energy_eV_per_atom": -0.883, "band_gap_eV": 0.0, "magnetic_order": "none"}, "notes_on_the_results": {"notes": ["Relaxed Sc₅Ge₃: space group P6_3/mcm, 16 atoms in the primitive cell, 19.85 Å³ per atom, 4.63 g/cm³", "Neighbours: Sc1 has 6 Ge at 2.84 Å and 8 Sc (2 at 2.93 and 6 at 3.40 Å). Sc2 has 5 Ge (2 at 2.72, 1 at 2.90 and 2 at 3.17 Å) and 10 Sc (2 at 3.29, 4 at 3.40 and 4 at 3.49 Å). Ge has 9 Sc at 2.72 to 3.17 Å. The shortest Ge–Ge distance is 3.38 Å.", "Formation energy: −0.883 eV per atom, from hcp Sc (space group P6_3/mmc) and Ge (space group Fd-3m).", "Magnetism: no moments. No lower state came from starting with parallel spins.", "Band gap (rev-vdW-DF2): none, so it is a metal. The density of states at the Fermi level, averaged over about 0.1 eV, is 0.58 per eV per atom."]}, "run_times": {"this_calculation": ["VASP, rev-vdW-DF2 single point, 4 runs (16 atoms): from 75 s (3×3×3 k-mesh, spin-polarised, light settings) to 3.0 min (175 k-points) on 32 vCPUs, summing to 8.3 min.", "The learned potential PET-OMat, finite-difference Hessian to precondition DFT's relaxation (16 atoms): 11 s on 4 vCPUs (Intel Xeon).", "VASP, rev-vdW-DF2 relaxation (16 atoms, 80 k-points, 3 steps): 4.5 min on 32 vCPUs (AMD EPYC).", "VASP, rev-vdW-DF2 single point with band energies (16 atoms, 175 k-points, bands at 64 k-points): 5.3 min on 32 vCPUs (Intel Xeon).", "Together these used 9.7 vCPU-hours."]}}